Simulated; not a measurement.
{"formula": "C7H8N2O2", "space_group": "Cc", "property": "spin–orbit splittings at the band edges", "method": {"name": "r²SCAN with spin–orbit coupling", "program": "dft", "known_error": "In our tests on 11 semiconductors with no atom heavier than tellurium, r²SCAN's split-off energies were typically 5% under the measured ones (in Carrier and Wei, arXiv:cond-mat/0403409), while its gaps are usually too narrow, and its spin splittings have had only one test against measurement (Sakano et al., arXiv:1205.3005)."}, "notes": ["The bands, and so the gap, were made self-consistent with spin–orbit coupling, with no atom moved.", "Coordinates of k are in the reciprocal axes of the conventional cell.", "The remaining notes are on the crystal's structure and ground state.", "In a crystal of molecules, the gap in r²SCAN+rVV10 was typically 35 to 45% narrower than by G₀W₀ in our tests."], "values": {"r²SCAN_gap_without_the_coupling_eV": 2.05, "r²SCAN_gap_with_the_coupling_eV": 2.05, "valence_top_at": "near k = (0.75, 0.08, −0.29)", "conduction_bottom_at": "zone-boundary point k = (0.5, 0.5, 0)", "valence_spin_splitting_meV": 1, "conduction_spin_splitting_meV": 0, "conduction_spin_splitting_coefficient_α_eV_Å": "under 0.05"}, "measured": ["Measured: optical gap 2.49 eV (powder, diffuse reflectance)."], "structure": {"cell": {"a": 10.573, "b": 11.379, "c": 7.262, "beta": 130.73}, "sites": [["C", "4a", 0, 0.0065, 0], ["C", "4a", 0.026, 0.1146, 0.5061], ["C", "4a", 0.1253, 0.0868, 0.0703], ["C", "4a", 0.1745, 0.1542, 0.5778], ["C", "4a", 0.2755, 0.0487, 0.1432], ["C", "4a", 0.3014, 0.0744, 0.6457], ["C", "4a", 0.4098, 0.1328, 0.2162], ["H", "4a", 0.0399, 0.4385, 0.263], ["H", "4a", 0.1034, 0.18, 0.0667], ["H", "4a", 0.1968, 0.2477, 0.5837], ["H", "4a", 0.3683, 0.2231, 0.1964], ["H", "4a", 0.4466, 0.1206, 0.1075], ["H", "4a", 0.4292, 0.325, 0.9563], ["H", "4a", 0.4538, 0.2009, 0.6868], ["H", "4a", 0.5232, 0.1192, 0.4058], ["O", "4a", 0.2354, 0.4742, 0.8573], ["O", "4a", 0.3232, 0.3456, 0.4247], ["N", "4a", 0.3464, 0.453, 0.4245], ["N", "4a", 0.4464, 0.1154, 0.7165]], "relaxed_in": "r²SCAN+rVV10", "starting_structure": "a measured one from the Crystallography Open Database"}, "ground_state": {"method": "r²SCAN+rVV10", "program": "dft", "energy_above_hull_meV_per_atom": 315, "magnetic_order": "none"}, "notes_on_the_results": {"notes": ["Without the coupling, neither edge is a threefold level that lies clear of the other bands, so no split-off energy is given.", "Spins at the valence edge: the band's two branches lie within 1 meV of each other. The edge lies 0.190 Å⁻¹ from the zone-boundary point k = (1, 0, −0.5), where time reversal makes them meet, and 38 meV higher than the band there. That is more than the splitting, so the edge has been moved by something else, and no linear coefficient describes it.", "Spins at the conduction edge: the band's two branches lie within 1 meV of each other. Near the zone-boundary point k = (0.5, 0.5, 0) they have no splitting that is linear in k, or one with a coefficient under 0.05 eV Å.", "The remaining notes are on the crystal's structure and ground state.", "Its volume ends 9% smaller than in the measured structure from which it began. The calculation leaves out thermal and zero-point expansion."]}, "run_times": {"this_property": ["r²SCAN single point (38 atoms, 32 k-points): 21 s on 4 vCPUs (Intel Xeon).", "r²SCAN single point (38 atoms, 5×5×5 k-mesh): 38 s on 16 vCPUs (Intel Xeon).", "r²SCAN single point with band energies, 2 runs (38 atoms, 32 k-points): 18 s (bands at 74 k-points) and 19 s (bands at 53 k-points) on 16 vCPUs (Intel Xeon).", "r²SCAN+SOC single point with band energies (38 atoms, 32 k-points, with a search for the band edges over many further k-points): 84 s on 16 vCPUs (Intel Xeon).", "Together these used 44 vCPU-minutes."]}}